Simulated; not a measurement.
{"formula": "Sr8As3PBr4", "space_group": "R-3m", "property": "refractive index and optical absorption", "method": {"name": "r²SCAN+rVV10 by independent particles, moved to HSE06's gap, without excitons, local fields, phonons or spin–orbit coupling", "program": "dft", "known_error": "In our tests on 54 crystals with direct gaps over 1.2 eV, it missed the refractive index measured below the gap by 3% on average, while Abbe numbers were about a quarter too high, and absorption near the edge was often only half the measured."}, "notes": ["The onsets share the error of HSE06's gap. In our tests on 150 semiconductors to which it gave 1 to 4 eV, HSE06 missed the measured gap by 0.3 eV on average, and was up to about 1 eV too narrow in ionic ones.", "The remaining notes are on the crystal's structure and ground state.", "The gap in r²SCAN+rVV10 is typically 20 to 30% too narrow, by our tests."], "caution": "Some of these results are doubtful; see the notes after them.", "values": {"refractive_index_at_long_wavelengths": 2.3, "electronic_permittivity": 5.29, "refractive_index_at_589_nm": 2.63, "refractive_index_at_589_nm_by_polarisation": {"across c": 2.68, "along c": 2.53}, "birefringence_at_long_wavelengths": 0.023, "birefringence_at_589_nm": 0.158, "abbe_number": null, "onset_of_direct_absorption_at_1_per_μm_eV": 2.24, "onset_above_band_gap_eV": 0.16, "onset_of_direct_absorption_at_10_per_μm_eV": 2.56, "direct_absorption_at_589_nm_per_μm": 0.15, "efficiency_of_an_ideal_solar_cell_0.5_μm_thick_by_direct_absorption_percent": 17.3}, "structure": {"cell": {"a": 9.018, "c": 21.968}, "sites": [["Sr", "6c", 0, 0, 0.2383], ["Sr", "18h", 0.165, 0.835, 0.5711], ["As", "9d", 0.5, 0, 0.5], ["P", "3b", 0, 0, 0.5], ["Br", "3a", 0, 0, 0], ["Br", "9e", 0.5, 0, 0]], "relaxed_in": "r²SCAN+rVV10", "starting_structure": "a calculated one from the Alexandria database"}, "ground_state": {"method": "r²SCAN+rVV10", "program": "dft", "energy_above_hull_meV_per_atom": 1, "magnetic_order": "none"}, "notes_on_the_results": {"notes": ["Every transition is moved up by 0.42 eV, which makes the least direct gap 2.08 eV, as in HSE06. That is also its band gap. The calculated cell is nearly 4 copies of a smaller one, whose bands it folds together, so the least direct gap here may be an indirect gap of that smaller cell.", "The transition across r²SCAN+rVV10's least direct gap, at Γ in this cell's folded zone, is weak: its Kane energy 2|p|²/m is 0.12 eV, as a mean over polarisations (0.17 across c and 0.00 along c). Several states lie at each end, and the Kane energy is summed over those at one end. The first transition at that point whose mean Kane energy is 1 eV or more lies 0.17 eV higher.", "Some polarisation reaches 1 per μm at 2.22 eV, and at 2.46 eV all of them do, a spread of 0.24 eV. By axis, it is first reached at 2.22 eV across c and 2.46 eV along c.", "Up to 9 eV, the mean ε₂, smoothed by 0.1 eV, has peaks of 6.5 at 4.2 eV, 5.2 at 6.1 eV, 5.5 at 7.0 eV and 4.2 at 8.2 eV.", "Light of 589 nm lies above the direct gap, so the index there is the real part of a complex one, which we haven't tested and which can change fast with the wavelength. The mean index rises by 0.3011 from 656 to 486 nm, for an Abbe number of 5.4, which doesn't count, since the crystal absorbs at or near those wavelengths.", "Sunlight (AM1.5G) offers 12.9 mA/cm² above the band gap of 2.08 eV, of which a film 500 nm thick on a mirror, with no reflection at its front, absorbs 10.6. With only the radiative loss of a perfect absorber with that gap, a film's efficiency would be 17.3%.", "Spin–orbit coupling, which is left out, narrows the band gap by 0.06 eV, and may move the onsets by as much."]}, "run_times": {"this_property": ["HSE06 single point with band energies (16 atoms, 3×3×3 k-mesh, bands at 3 k-points): 28 s on 16 vCPUs (AMD EPYC).", "r²SCAN+rVV10 single point with independent-particle optics (16 atoms, 50 k-points, 209 bands, k·p interpolation between the k-points): 79 s on 4 vCPUs (AMD EPYC).", "r²SCAN+rVV10 single point with independent-particle optics (16 atoms, 50 k-points, 1 k-point for the optics, 72 empty bands): 45 s on 4 vCPUs (AMD EPYC).", "Together these used 16 vCPU-minutes."]}}